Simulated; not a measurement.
{"step": "Mo((CH3)3CN)2Cl2* + Si* → Mo((CH3)3CN)2Cl* + SiCl*", "face": "Mo(110)", "about": "Part of a network of reactions for the thermal atomic layer deposition of Mo on itself. The slab was cut from the crystal at rev-vdW-DF2's lattice (a = 3.149 Å), and is 6.7 Å thick, with its lowest 50% of atoms held. In rev-vdW-DF2's tests of this slab with Cl, CO and an adatom, a finer k-mesh than the energies' moved an energy of adsorption by up to 0.03 eV (1.5%), a wider cell (where the site was the same) by 0.02 eV (0.8%), and more held layers by 0.02 eV (0.9%), where the percentages are of those energies' mean size. ", "method": "Plane-wave PAW DFT in our DFT code. rev-vdW-DF2 made the structures and vibrations, from starts that learned potentials proposed, and r²SCAN+rVV10, optB88-vdW and RPBE are single points on those structures. optB88-vdW is close kin to rev-vdW-DF2, so their agreement shows little, and RPBE has no dispersion, so it binds large fragments too weakly. A star marks what is adsorbed. Each fragment is alone in its cell on a clean face, where a film that grows is crowded and rough. Energies are electronic, with no zero-point energy unless they say so. The slab is Mo100, with its lowest 50 atoms held, in a cell of 1.75 nm² by 25 Å, with a dipole correction. Its k-mesh is 2×2 shifted for structures and 3×3 for energies, which are extrapolated from a Gaussian smearing of 0.2 eV. Each energy had a search for lower electronic states. rev-vdW-DF2's also tested for a magnet, and the other methods have spin only where it found one. Wavenumbers are with the slab held still, so by the reduced mass the stretch of a bond to one of its atoms is too low, by up to about half where that atom is much the lighter. Reactants and products are each at their lowest found, and apart, from runs that aren't among those timed here. For a metal complex that any cycle doses, a whole silane, H2, O2, O3 and N2O, that is only among the forms in which it lands from the gas. Atoms count as bonded within 1.22 times the sum of their covalent radii plus 0.1 Å, and hollows of different stacking aren't told apart.", "search": "The learned potential PET-MAD began 18 scans and 40 guesses with the bonds half made, and refined the lowest, which it also tried at 24 other places. Another learned potential climbed from 32 copies of the lowest tops. DFT tried 1 of the lowest paths, and a lower one may exist. Moves between sites and conformers are taken to be faster than the step. One calculator jumped between all these structures, which is the likely cause of any warning on its trajectory's energy.", "known_errors": ["Against 15 barriers of small molecules on Ru, Rh, Ir and NiAl, derived from measurements (three are those of functionals that match molecular beams, one of them RPBE), the mean absolute error was 0.41 eV (46% of the mean size) in rev-vdW-DF2, 0.50 (55%) in r²SCAN+rVV10, 0.35 (39%) in optB88-vdW and 0.16 (18%) in RPBE. On average rev-vdW-DF2 put the 7 from the gas 0.56 eV (77%) too low, the 5 splittings on the surface 0.29 eV (31%) too low and the 3 recombinations 0.28 eV (22%) too high. In rev-vdW-DF2, 29 differences between them of over 0.2 eV (0.87 on average) were 58% off, and 86% had the right sign. So rev-vdW-DF2 missed our pass mark (0.2 eV and 25%, with differences under 50% off and 85% right in sign). RPBE met it. Trends between faces are barely tested. No measured case had a halogen, a precursor or a large ligand, or was on Mo or a silicide.", "In all 26 whole reactions that were checked against tabulated enthalpies (of metal halides, carbonyls and RuO₄), all four methods put the way from the gaseous precursor to the film too far uphill, by a mean 1.6 to 1.9 eV a molecule (47% to 57% of the mean size). Their spread doesn't show this error, and how it's shared among the steps is unknown.", "A random 162 steps were searched again on PET-MAD alone, about three times as hard and from another seed. In rev-vdW-DF2 its top was over 0.1 eV lower (about 14% of a typical barrier) in 24, and that much higher in 11. Only 10 of the lower ones were converged saddles that lead to the products, and those were at most 0.5 eV lower.", "As a test of the program alone, VASP made r²SCAN+rVV10 single points on the same structures for 1099 steps of smaller fragments without spin. Its barriers differed from our DFT code's by a mean 0.004 eV (0.6% of their mean size), and by at most 0.03."], "outcome": "The top is a saddle that was converged on DFT's forces, with a negative curvature along its mode. DFT relaxations from its two sides gave the structures before and after it. Those could stop at 0.05 eV/Å, so either may be a shelf and no true minimum.", "top_above_the_reactants_eV": {"rev-vdW-DF2": 1.08, "r²SCAN+rVV10": 1.11, "optB88-vdW": 1.19, "RPBE": 1.42, "range": "0.34 eV, 28% of their mean size (0.11 eV without RPBE)"}, "reaction_energy_eV": {"rev-vdW-DF2": 0.7, "r²SCAN+rVV10": 0.72, "optB88-vdW": 0.75, "RPBE": 0.38, "range": "0.37 eV, 58% of their mean size (0.05 eV without RPBE)", "signs": "agree"}, "rates": {"about": "By transition-state theory, at kT/h over the highest in free energy of the top and the two sides, with no tunnelling, diffusion or count of equivalent paths. Where two fragments meet, a constant is per site, and is to be multiplied by both coverages. The adsorbate's atoms vibrate harmonically on a rigid slab, with imaginary modes and those under 50 cm⁻¹ raised to that, which understates the entropy of what is loosely bound.", "°C": [200, 300, 400], "forward": {"rev-vdW-DF2_zero_point_change_to_the_top_eV": -0.06, "rev-vdW-DF2_prefactor_over_the_top_at_300_°C_per_s": "1.7e+12", "log10_rate_constant_per_s": {"rev-vdW-DF2": [1.3, 3.2, 4.6], "r²SCAN+rVV10": [1.0, 3.0, 4.4], "optB88-vdW": [0.1, 2.2, 3.7], "RPBE": [-2.3, 0.2, 2.0], "range": [3.6, 3.0, 2.6], "range_without_RPBE": [1.2, 1.0, 0.9]}}, "backward": {"rev-vdW-DF2_zero_point_change_to_the_top_eV": -0.03, "rev-vdW-DF2_prefactor_over_the_top_at_300_°C_per_s": "3.8e+11", "log10_rate_constant_per_s": {"rev-vdW-DF2": [7.9, 8.5, 9.0], "r²SCAN+rVV10": [7.8, 8.5, 8.9], "optB88-vdW": [7.1, 7.9, 8.5], "RPBE": [0.8, 2.7, 4.0], "range": [7.1, 5.8, 5.0], "range_without_RPBE": [0.8, 0.6, 0.5]}}}, "in_rev-vdW-DF2": {"apart": {"Mo((CH3)3CN)2Cl2*": "Mo to 3 Mo; N to 1 Mo (×2); Cl to 3 Mo (×2)", "Si*": "Si to 4 Mo", "Mo((CH3)3CN)2Cl*": "Mo to 4 Mo; N to 1 Mo; N to 2 Mo; Cl to 2 Mo", "SiCl*": "Si to 4 Mo"}, "along_the_path": {"before": {"eV_against_the_top_on_the_structures_mesh": -1.09, "parting_Mo1–Cl30_Å": 2.98, "forming_Cl30–Si32_Å": 4.01, "bonded": "Mo to 4 Mo; N to 2 Mo; N to 3 Mo; Cl to 3 Mo; Cl to 2 Mo; Si to 4 Mo"}, "top": {"eV_against_the_top_on_the_structures_mesh": 0.0, "parting_Mo1–Cl30_Å": 5.08, "forming_Cl30–Si32_Å": 2.25, "bonded": "Mo to 4 Mo; N to 2 Mo; N to 3 Mo; Cl to 1 Mo; Cl to 2 Mo; Si to 4 Mo"}, "after": {"eV_against_the_top_on_the_structures_mesh": -0.46, "parting_Mo1–Cl30_Å": 6.99, "forming_Cl30–Si32_Å": 2.11, "bonded": "Mo to 4 Mo; N to 2 Mo; N to 3 Mo; Cl to 2 Mo; Si to 4 Mo"}}, "at_the_top": {"bonds_to_the_slab_Å": {"Mo1–Mo(s)": [2.49, 2.51, 2.79, 2.98], "N15–Mo(s)": [2.09, 2.29], "N29–Mo(s)": [2.13, 2.24, 2.44], "Cl30–Mo(s)": [2.98], "Cl31–Mo(s)": [2.6, 2.66], "Si32–Mo(s)": [2.44, 2.46, 2.71, 2.89]}, "own_bonds_Å": {"C2–C6": 1.53, "C6–C7": 1.54, "C6–C11": 1.53, "Mo1–N15": 2.08, "C6–N15": 1.51, "C16–C20": 1.54, "C20–C21": 1.53, "C20–C25": 1.53, "Mo1–N29": 2.12, "C20–N29": 1.51, "Mo1–Cl31": 2.6, "Cl30–Si32": 2.25}, "bader_charge_e": -2.27, "bader_charges_e": {"Mo1": 0.82, "C2": -0.08, "C6": 0.32, "C7": 0.01, "C11": 0.01, "N15": -1.19, "C16": -0.03, "C20": 0.32, "C21": -0.06, "C25": -0.0, "N29": -1.22, "Cl30": -0.71, "Cl31": -0.63, "Si32": 0.13}, "work_function_eV": {"clean": 4.84, "with_it": 3.9}, "d_band_centre_of_the_bonded_atoms_when_clean_eV": -0.2, "largest_move_of_a_slab_atom_Å": 0.23, "wavenumbers_cm-1": "68i 67 75 79 82 84 100 104 115 122 130 136 141 163 182 204 210 213 220 229 239 247 254 259 266 269 294 312 327 353 360 366 383 393 467 474 489 502 534 543 752 754 851 856 875 882 896 902 922 930 975 983 988 997 1124 1127 1187 1190 1199 1205 1288 1296 1327 1343 1359 1367 1388 1392 1407 1415 1418 1424 1431 1434 1439 1444 1462 1467 2668 2688 2783 2846 2891 2909 2913 2943 2956 2975 2979 2982 2986 2992 3000 3021 3029 3054", "structure_Å": "Mo1 0.00 0.00 1.91; C2 -4.23 0.83 2.67; H3 -4.06 1.83 2.22; H4 -4.88 0.18 2.02; H5 -4.83 0.99 3.59; C6 -2.90 0.14 2.98; C7 -2.16 1.04 3.98; H8 -2.73 1.10 4.92; H9 -1.16 0.65 4.25; H10 -2.03 2.06 3.58; C11 -3.16 -1.23 3.60; H12 -2.24 -1.67 3.99; H13 -3.60 -1.93 2.86; H14 -3.87 -1.13 4.44; N15 -2.07 0.02 1.72; C16 0.94 -1.64 4.01; H17 1.68 -0.88 3.66; H18 1.34 -2.05 4.95; H19 -0.02 -1.16 4.26; C20 0.76 -2.74 2.95; C21 2.08 -3.50 2.81; H22 1.94 -4.37 2.11; H23 2.90 -2.84 2.51; H24 2.37 -3.98 3.76; C25 -0.34 -3.72 3.36; H26 -0.37 -4.59 2.67; H27 -0.15 -4.11 4.38; H28 -1.34 -3.26 3.34; N29 0.43 -2.06 1.64; Cl30 4.80 -1.21 3.05; Cl31 0.44 2.53 2.29; Si32 6.18 -2.45 1.78; Mo(s) -1.12 -1.38 0.17; Mo(s) -1.95 1.29 0.07; Mo(s) 1.67 -1.29 0.09; Mo(s) 0.90 1.37 0.01; Mo(s) -0.10 -3.83 0.04; Mo(s) 4.41 -1.25 0.10; Mo(s) -0.17 3.87 0.07; Mo(s) 5.31 -3.90 -0.01; Mo(s) 8.06 -3.85 0.10; Mo(s) 7.22 -1.22 -0.06"}}, "notes": ["Whatever has over nine atoms other than H is in a wider cell than the rest. Each energy is taken against its own cell's clean slab."], "run_times": ["a search for a fragment's poses with the learned potential PET-MAD (131 atoms): 2,173 s on 16 vCPUs (AMD EPYC).", "a search for a step's saddles with the learned potential PET-MAD (132 atoms): 2,709 s on 16 vCPUs (AMD EPYC).", "rev-vdW-DF2 search for a saddle and its ends in our DFT code, with the learned potential PET-MAD choosing the steps (132 atoms): 1,194 s on 16 vCPUs (AMD EPYC).", "rev-vdW-DF2 relaxation of a slab in our DFT code (100 atoms): 112 s on 16 vCPUs (AMD EPYC).", "rev-vdW-DF2 single point on a slab in our DFT code, with a search for lower electronic states, 2 runs (100 atoms): 64 to 610 s each on 16 vCPUs (AMD EPYC).", "r²SCAN+rVV10 single point on a slab in our DFT code, with a search for lower electronic states, 2 runs (100 to 132 atoms): 253 to 366 s each on 16 vCPUs (AMD EPYC).", "optB88-vdW single point on a slab in our DFT code, with a search for lower electronic states, 2 runs (100 to 132 atoms): 78 to 120 s each on 16 vCPUs (AMD EPYC).", "RPBE single point on a slab in our DFT code, with a search for lower electronic states, 2 runs (100 to 132 atoms): 63 to 92 s each on 16 vCPUs (AMD EPYC).", "searches for saddles and their ends with a learned potential, and not DFT (132 atoms): 37 s on one shared H100.", "a run of our DFT code that needed more memory (132 atoms): 385 s on 16 vCPUs (Intel Xeon).", "rev-vdW-DF2 single point on a slab in our DFT code, with a search for lower electronic states (132 atoms): 261 s on 32 vCPUs (AMD EPYC).", "rev-vdW-DF2 force constants of an adsorbate by finite differences in our DFT code, 6 runs (132 atoms): 1,107 to 5,297 s each on 16 vCPUs (AMD EPYC, Intel Xeon)."]}